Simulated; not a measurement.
{"material": "amorphous Ge₄₀Te₄₅Se₁₅", "nominal_atomic_percent": {"Ge": 40.0, "Se": 15.0, "Te": 45.0}, "how_its_cells_were_made": "A learned potential (a NEP) cooled 6 melts of about 100 atoms (starting temperature 1200 K) at 0.7 to 2.1 K/ps, under 0.3 GPa, and another, PET-MAD, annealed them. VASP, in r²SCAN+rVV10 without spin, then relaxed each glass's atoms and volume at 0 K. The melts were cooled under a load, which was chosen to bring six trial glasses near their measured densities. So fast a quench leaves more disorder than a real glass has, and the composition may really crystallise or unmix.", "cell": "Number 3 of 6. One cell's values scatter about the glass's.", "atoms_in_the_cell": {"Ge": 40, "Se": 15, "Te": 45}, "structure": {"method": "A learned potential's quench, last relaxed in r²SCAN+rVV10 by our DFT code.", "cubic_cell_side_angstrom": 14.705, "positions_angstrom": {"Ge": [[4.31, 11.23, 7.69], [5.35, 6.31, 14.44], [10.48, 0.53, 7.41], [1.85, 1.05, 13.45], [4.94, 3.35, 6.83], [11.73, 0.22, 11.22], [8.76, 11.09, 4.21], [5.28, 2.37, 14.37], [12.82, 12.74, 8.66], [3.82, 9.38, 12.56], [8.22, 4.17, 1.39], [8.24, 4.12, 8.4], [13.49, 14.37, 2.2], [6.59, 11.74, 0.29], [3.49, 9.73, 9.53], [1.48, 3.5, 4.9], [13.42, 0.49, 13.04], [9.73, 3.89, 4.84], [6.81, 8.92, 6.47], [1.99, 3.51, 8.51], [8.8, 0.47, 9.46], [9.85, 13.21, 1.93], [4.18, 6.91, 6.87], [8.42, 7.65, 3.15], [11.23, 0.71, 2.35], [4.81, 2.62, 3.33], [12.94, 6.83, 12.97], [1.37, 1.0, 4.55], [7.21, 2.24, 2.62], [14.67, 6.78, 3.54], [9.66, 9.5, 0.65], [14.59, 14.23, 5.95], [4.64, 0.83, 7.21], [10.82, 4.23, 1.13], [1.32, 7.78, 14.62], [8.49, 11.11, 8.8], [10.92, 4.54, 10.79], [1.97, 6.07, 11.87], [1.17, 12.12, 12.25], [1.27, 9.51, 5.98]], "Se": [[3.8, 4.36, 4.81], [4.08, 4.55, 8.76], [0.48, 4.53, 2.96], [0.63, 1.24, 2.25], [0.63, 4.56, 6.85], [9.67, 1.27, 11.59], [12.83, 1.25, 5.73], [5.06, 8.42, 5.02], [7.9, 13.26, 3.27], [12.51, 0.69, 8.98], [14.57, 2.35, 13.99], [10.41, 7.36, 1.99], [2.33, 1.2, 8.13], [0.7, 14.58, 11.64], [1.53, 5.44, 14.12]], "Te": [[7.11, 9.82, 2.4], [11.73, 8.97, 9.18], [11.8, 9.3, 13.29], [7.47, 13.07, 10.33], [1.65, 11.9, 9.59], [3.95, 2.0, 12.19], [4.36, 13.01, 9.66], [10.49, 5.49, 13.43], [6.97, 4.89, 6.25], [12.81, 6.54, 10.14], [0.76, 3.97, 10.76], [6.6, 5.86, 2.62], [3.94, 0.33, 4.36], [6.47, 0.41, 0.92], [9.04, 12.46, 14.23], [0.72, 8.48, 12.11], [10.87, 1.82, 0.03], [13.15, 13.1, 14.62], [10.46, 12.24, 7.31], [9.13, 8.04, 5.67], [6.0, 7.97, 8.72], [10.59, 3.5, 7.44], [13.04, 6.95, 5.55], [12.09, 2.89, 3.76], [6.75, 11.56, 6.6], [8.61, 1.41, 4.63], [4.53, 6.64, 11.72], [6.8, 2.16, 9.46], [7.16, 4.04, 13.64], [6.49, 10.08, 12.78], [3.65, 8.77, 0.56], [7.63, 7.67, 13.66], [9.91, 9.16, 11.21], [2.55, 11.77, 5.76], [11.09, 10.99, 2.66], [1.82, 8.1, 8.14], [3.72, 12.64, 13.1], [8.72, 5.95, 10.13], [11.9, 12.38, 11.19], [3.54, 3.49, 1.26], [13.36, 9.68, 5.64], [14.28, 12.57, 3.86], [13.76, 7.92, 1.32], [2.14, 8.03, 4.01], [2.47, 13.96, 0.53]]}}, "density": {"method": "The volume that VASP's r²SCAN+rVV10 gave after the learned potential's quench.", "known_error": "It was about 4% under the measured density in 32 chalcogenide glasses and films.", "g_per_cm3": 5.13}, "thermal_conductivity": {"method": "Calculated by the harmonic theory of Allen and Feldman, in r²SCAN+rVV10 without spin, by our plane-wave PAW DFT code. That relaxed the cell's atoms again at its volume, to 0.003 eV/Å, and found its force constants by perturbation theory, at 300 eV and Γ. They were interpolated to 4×4×4 wavevectors, with the long-ranged forces of the Born charges. A mode's diffusivity sums its couplings to the others by the heat flux, and we gave that sum's delta function a Gaussian's standard deviation of 0.33 meV, which is four spacings of the lower half of the modes. The modes have Bose–Einstein statistics, and the structure is frozen at every temperature. Anharmonicity, the long free paths of sound waves, any electrons' heat and a film's interfaces are left out.", "known_error": "It usually reads low, and it failed its check on changes. For about 35 chalcogenide glasses and films at room temperature, it gave a median of about 0.75 of the measured value, and 0.6 to 1.15 for eight in ten. Most bulk selenides read about 0.7, as did Ge₂Sb₂Te₅, the best-measured film, while one laboratory's films and two Te-rich glasses mostly read high. It followed the changes among bulk Ge–Ga–Se glasses, but among like tellurides it did worse than assuming none. Other temperatures are unchecked, and many such glasses soften or crystallise below 600 K.", "at_300_k_w_per_m_k": 0.134, "along_x_y_and_z_at_300_k_w_per_m_k": [0.141, 0.125, 0.135], "by_temperature_w_per_m_k": {"100 K": 0.124, "150 K": 0.13, "200 K": 0.132, "250 K": 0.133, "300 K": 0.134, "400 K": 0.134, "500 K": 0.134, "600 K": 0.135}}, "dielectric_response": {"method": "Perturbation theory in r²SCAN+rVV10 by our DFT code, on one shifted k-point, with the ions' part from the harmonic modes at Γ. One soft mode can dominate that part in a cell.", "known_error": "These weren't checked against measurements, and defect levels in a quenched cell's gap can inflate them. In 99 chalcogenide cells the electronic constant was a median 6% above that of a method in VASP, and the static one 9%. In this cell, the program warned that the k-points may be too few for this response.", "electronic_dielectric_constant": 14.6, "static_dielectric_constant": 28.1, "mean_born_charges_e": {"Ge": 2.08, "Se": -1.98, "Te": -1.19}}, "notes_on_the_results": {"remarks": ["1 of the 6 melts showed Bragg peaks at first, and ended amorphous only when cooled again, faster."]}, "run_times": ["r²SCAN+rVV10 relaxation, perturbation theory with a field and Allen–Feldman sums in our DFT code (100 atoms): 1,276 s on 16 vCPUs (AMD EPYC)."]}